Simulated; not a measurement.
{"formula": "Mg3Se2S", "space_group": "Cc", "property": "point defect", "of": {"defect": "Se vacancy", "site": ["Se", "4a", 0.3811, 0.0839, 0.1337]}, "method": {"name": "DD-RSH-CAM supercell at one k-point, with the atoms held where r²SCAN+rVV10 left them after a search in PBEsol, and corrected for its size", "program": "VASP 6.6.1, with our DFT code for the band gap and the permittivities, and pydefect 0.10.1 for the correction", "known_error": "Seven anion vacancies' levels were 0.2 eV from measured ones on average."}, "notes": ["The remaining notes are on the crystal's structure and ground state.", "The gap in r²SCAN+rVV10 is typically 20 to 30% too narrow, by our tests."], "values": {"host_band_gap_eV": 4.81, "stable_charges": [2, 0, -1], "further_charges_may_be_stable": true, "transition_levels": [{"charges": "+2/0", "above_valence_band_eV": 2.81, "below_conduction_band_eV": 2.0}, {"charges": "0/-1", "above_valence_band_eV": 4.52, "below_conduction_band_eV": 0.28}]}, "structure": {"cell": {"a": 7.143, "b": 12.379, "c": 7.138, "beta": 109.4}, "sites": [["Mg", "4a", 0, 0.0774, 0], ["Mg", "4a", 0.0032, 0.2436, 0.5133], ["Mg", "4a", 0.0176, 0.4162, 0.0138], ["Se", "4a", 0.3811, 0.0839, 0.1337], ["Se", "4a", 0.3824, 0.2525, 0.6336], ["S", "4a", 0.3818, 0.4186, 0.1342]], "relaxed_in": "r²SCAN+rVV10", "starting_structure": "a calculated one from the Alexandria database"}, "ground_state": {"method": "r²SCAN+rVV10", "program": "our DFT code", "energy_above_hull_meV_per_atom": 39, "magnetic_order": "none"}, "notes_on_the_results": {"notes": ["Charges from +2 to −2 were calculated, in a supercell of 48 atoms whose images lie 10.9 Å apart. There, at one mean-value k-point, away from Γ, VASP relaxed 14 defect structures with PBEsol, and then, with r²SCAN+rVV10, the best at each charge that the defect held. A relaxation stops, often at its first step in the second functional, once it is predicted to gain under 4 meV more in the first or 8 meV in the second, and that gain is counted. One that runs out of steps may have up to 50 meV left. The size correction (after Kumagai and Oba) uses a static permittivity of 6.5. Of two sites it is on the one that is lowest at a charge of +2, by 0.02 eV in PBEsol. Its other charges were started only there, and on another site its levels may differ.", "VASP then ran DD-RSH-CAM on five of the defect's structures and on the perfect cell, with the atoms held. Those are the states that were stable in r²SCAN or might become so, and the hybrid hasn't tested any other charge. The valence-band top is the perfect cell's highest level, moved by r²SCAN's step from its k-point to the true top, and the gap of 4.8 eV is DD-RSH-CAM's by our DFT code. DD-RSH-CAM's share of exact exchange falls from 100% at short range to 24% at long range, which is the inverse of the crystal's electronic permittivity, and is half way between at 0.4 Å.", "As the Fermi level rises through the gap, the defect's charge goes from +2 to 0, then −1. (+2/0) lies 2.81 eV above the valence-band top and 2.00 eV below the conduction-band bottom. It takes more than one electron at once, but there the charge +1 lies 0.04 eV higher, so near that a negative U isn't shown. (0/−1) lies 4.52 eV above the valence-band top and 0.28 eV below the conduction-band bottom.", "Counting from the valence-band top, the study from r²SCAN+rVV10's energies, in HSE06's gap of 3.8 eV, has (+2/+1) at 1.98 eV; (+1/0) at 2.04 eV; (0/−1) at 3.82 eV. That puts (+2/+1) 1.87 eV, (+1/0) 1.81 eV and (0/−1) 0.03 eV below HSE06's conduction-band bottom.", "At a charge of +2, its 4 nearest Mg (at first 2.56 Å away) move about 0.6 Å outwards. At a charge of 0, its 4 nearest Mg (at first 2.56 Å away) move about 0.3 Å inwards. At a charge of −1, with one unpaired electron and 54% of the atoms' spin on four Mg, its 4 nearest Mg (at first 2.56 Å away) move about 0.4 Å inwards."]}, "run_times": {"this_property": ["Our DFT code, r²SCAN DFPT permittivity and Born charges with their ground state (12 atoms, 36 k-points, further k-points of its own for the field's response): 87 s on 4 vCPUs (Intel Xeon Platinum 8259CL).", "Our DFT code, RPA@r²SCAN dielectric matrix at one q-point with its ground state (12 atoms, 3 k-points, 1,242 empty bands, 150 eV screening cutoff): 40 s on 16 vCPUs (AMD EPYC).", "Our DFT code, DD-RSH-CAM single point (12 atoms, 3×3×3 k-mesh): 36 s on 16 vCPUs (AMD EPYC).", "Our DFT code, DD-RSH-CAM's screened stand-in single point with band energies (12 atoms, 3×3×3 k-mesh, bands at 3 k-points): 75 s on 16 vCPUs (AMD EPYC).", "Our DFT code, r²SCAN single point (12 atoms, 36 k-points): 11 s on 4 vCPUs (Intel Xeon Platinum 8488C).", "Our DFT code, r²SCAN single point (12 atoms, 135 k-points): 3 s on one H100 GPU.", "Our DFT code, r²SCAN single point with band energies, 3 runs (12 atoms): from 11 s (36 k-points, bands at 13 k-points) to 34 s (36 k-points, bands at 78 k-points) on 4 vCPUs, summing to 62 s.", "Our DFT code, HSE06 single point with band energies (12 atoms, 3×3×3 k-mesh, bands at 3 k-points): 65 s on 16 vCPUs (AMD EPYC).", "Our DFT code, r²SCAN DFPT Γ-point phonons, permittivity and Born charges with their ground state (12 atoms, 36 k-points, further k-points of its own for the field's response): 52 s on 16 vCPUs (AMD EPYC).", "pydefect, finite-size charge corrections, 19 runs: 2 to 3 s each on 4 vCPUs, summing to 42 s.", "Its runs, timed or not, include those on the perfect crystal, and the semilocal search for the defect's structures."]}}